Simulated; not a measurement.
{"material": "monolayer ZrNCl on VTe₂", "family": "contacts to monolayer semiconductors", "design": {"channel": "ZrNCl", "contact": "VTe2", "face": null}, "system": "monolayer ZrNCl on VTe₂", "channel": "ZrNCl", "contact": "VTe₂", "contact_structure": "1T", "contact_face": "(0001)", "method": "One unstrained sheet on a slab of the contact, relaxed in r²SCAN+rVV10 by our DFT code, with 0.1 eV of Gaussian smearing, from a structure that the learned potential PET-MAD had chosen and relaxed. The free sheet's HSE06 band edges, with spin–orbit shifts from r²SCAN in VASP, are placed by the electrostatic potential at the sheet's innermost atoms. The values are the cells' weighted mean.", "check_against_measurements": {"summary": "Against published spectra of 18 monolayers on clean conductors (such as those of Bruix et al.), hole barriers were 0.20 eV off (root mean square, and 0.64 at worst), and the change from one channel to another 0.13 eV off, while three monolayer transistors' electron barriers (Xing et al. and Liu et al.) were 0.16 to 0.63 eV under the calculated ones. The change from one contact to another is much less sure: in those spectra it was 0.23 eV off, no better than predicting no change (0.20), and in devices, mostly of thicker flakes that were calculated as one sheet, it was 0.34 eV off against 0.42, a gain that rests on one laboratory's series, with only 5 of 14 large calculated changes measured at half their size or more. One more measured contact gave no result, as its relaxation didn't settle. A later comparison, with one spectrum each of MoSSe, WSSe, PtTe₂, phosphorene, arsenene and PbI₂ (such as that of Sakano et al.), was worse: their hole barriers were 0.38 eV off (0.73 for phosphorene), and a change of channel 0.41 eV, against 0.73 for predicting none. Beyond those, only the dichalcogenides of Mo and W, PtSe₂, InSe and GaSe were compared. The other properties, the metallic compounds and most of the other contacts weren't.", "properties": {"electron barrier": {"bar": "missed, with an error of 0.23 eV in a change of contact in spectra, against 0.20 for predicting no change, though it met the bar in devices and, over all the spectra, for a change of channel", "least_change_taken_as_resolved": "0.45 eV"}, "hole barrier": {"bar": "missed, with an error of 0.23 eV in a change of contact in spectra, against 0.20 for predicting no change, though it met the bar in devices and, over all the spectra, for a change of channel", "least_change_taken_as_resolved": "0.45 eV"}}, "failed": {"a barrier's change between two contacts, against spectra": "an error in a change of 0.23 eV, against a bar of 0.40 and 0.20 for predicting no change, though it beat that against devices"}}, "limits": "This is an ideal, clean and static contact to an undoped sheet, unlike a metal that is evaporated straight onto one. The free sheet's edges are moved rigidly, which leaves out the contact's screening of the gap and the mixing of their states. Barriers read from transistors can be far lower. Only pure Fe, Co and Ni have spin, and no charge density wave is looked for, though a contact's free top layer can relax into one. The sheet can shift one thin slab's work function by up to about 0.3 eV.", "definitions": "The electron barrier is the sheet's conduction edge less the Fermi level, and the hole barrier the Fermi level less its valence edge. The spacing is between the two facing planes of atoms. The work of separation parts the two without letting either relax.", "free_sheet": {"structure": "β", "lattice_A": [3.604, 3.604], "ionisation_energy_eV": 7.379, "electron_affinity_eV": 4.498}, "values": {"electron_barrier_eV": 0.3, "hole_barrier_eV": 2.581, "work_function_of_slab_underside_eV": 4.831, "vacuum_level_change_on_adding_sheet_eV": -0.012, "rigid_work_of_separation_J_per_m2": 0.257, "spacing_between_outer_planes_A": 3.409}, "cells": [{"contact_thickness": "2 layers", "contact_strains": [0.0042, 0.0042], "area_A2": 11.25, "weight": 0.893, "values": {"electron_barrier_eV": 0.302, "hole_barrier_eV": 2.579, "work_function_of_slab_underside_eV": 4.849, "vacuum_level_change_on_adding_sheet_eV": -0.028, "rigid_work_of_separation_J_per_m2": 0.26, "spacing_between_outer_planes_A": 3.382}, "largest_force_eV_per_A": 0.01, "structure_from_learned_potential": {"cell_A": [[3.604, 0.0, 0.0], [-1.802, 3.121, 0.0], [0.0, 0.0, 33.881]], "symbols": ["Zr", "Zr", "N", "N", "Cl", "Cl", "Te", "V", "Te", "Te", "V", "Te"], "positions_A": [[0.026, 0.023, 25.079], [1.826, 1.063, 22.465], [0.025, 0.022, 22.901], [1.827, 1.062, 24.622], [0.023, 2.102, 26.881], [0.025, 2.104, 20.636], [0.012, 0.005, 17.268], [1.814, 1.042, 15.576], [0.012, 2.086, 13.882], [0.0, 0.0, 10.392], [1.802, 1.04, 8.7], [0.0, 2.081, 7.0]]}, "structure_after_dft": {"cell_A": [[3.604, 0.0, 0.0], [-1.802, 3.121, 0.0], [0.0, 0.0, 33.881]], "symbols": ["Zr", "Zr", "N", "N", "Cl", "Cl", "Te", "V", "Te", "Te", "V", "Te"], "positions_A": [[0.024, 0.019, 25.038], [1.826, 1.059, 22.417], [0.024, 0.019, 22.87], [1.826, 1.059, 24.584], [0.024, 2.1, 26.842], [0.024, 2.099, 20.614], [0.007, 0.006, 17.231], [1.808, 1.046, 15.518], [0.006, 2.086, 13.836], [0.0, 0.0, 10.522], [1.802, 1.04, 8.84], [0.0, 2.081, 7.126]]}}, {"contact_thickness": "2 layers", "contact_strains": [-0.0352, -0.0352], "area_A2": 134.96, "weight": 0.107, "values": {"electron_barrier_eV": 0.282, "hole_barrier_eV": 2.599, "work_function_of_slab_underside_eV": 4.68, "vacuum_level_change_on_adding_sheet_eV": 0.122, "rigid_work_of_separation_J_per_m2": 0.231, "spacing_between_outer_planes_A": 3.631}, "largest_force_eV_per_A": 0.057, "structure_from_learned_potential": {"cell_A": [[0.0, 12.483, 0.0], [-10.811, -6.242, 0.0], [0.0, 0.0, 34.686]], "symbols": ["Zr", "Zr", "N", "N", "Cl", "Cl", "Zr", "Zr", "N", "N", "Cl", "Cl", "Zr", "Zr", "N", "N", "Cl", "Cl", "Zr", "Zr", "N", "N", "Cl", "Cl", "Zr", "Zr", "N", "N", "Cl", "Cl", "Zr", "Zr", "N", "N", "Cl", "Cl", "Zr", "Zr", "N", "N", "Cl", "Cl", "Zr", "Zr", "N", "N", "Cl", "Cl", "Zr", "Zr", "N", "N", "Cl", "Cl", "Zr", "Zr", "N", "N", "Cl", "Cl", "Zr", "Zr", "N", "N", "Cl", "Cl", "Zr", "Zr", "N", "N", "Cl", "Cl", "Te", "Te", "Te", "Te", "Te", "Te", "Te", "Te", "Te", "Te", "Te", "Te", "Te", "V", "V", "V", "V", "V", "V", "V", "V", "V", "V", "V", "V", "V", "Te", "Te", "Te", "Te", "Te", "Te", "Te", "Te", "Te", "Te", "Te", "Te", "Te", "Te", "Te", "Te", "Te", "Te", "Te", "Te", "Te", "Te", "Te", "Te", "Te", "Te", "V", "V", "V", "V", "V", "V", "V", "V", "V", "V", "V", "V", "V", "Te", "Te", "Te", "Te", "Te", "Te", "Te", "Te", "Te", "Te", "Te", "Te", "Te"], "positions_A": [[-14.871, 4.278, 25.882], [-13.07, 5.318, 23.27], [-14.871, 4.276, 23.704], [-13.069, 5.317, 25.428], [-14.876, 6.359, 27.683], [-14.88, 6.349, 21.438], [-11.266, 4.28, 25.886], [-9.466, 5.322, 23.271], [-11.266, 4.278, 23.711], [-9.464, 5.321, 25.428], [-11.27, 6.36, 27.686], [-11.28, 6.359, 21.452], [-13.071, 7.4, 25.883], [-11.271, 8.438, 23.267], [-13.074, 7.398, 23.707], [-11.27, 8.438, 25.425], [-13.073, 9.479, 27.683], [-13.08, 9.472, 21.433], [-14.87, 10.522, 25.881], [-13.069, 11.559, 23.264], [-14.871, 10.521, 23.703], [-13.068, 11.558, 25.424], [-14.871, 12.6, 27.683], [-14.86, 12.6, 21.432], [-9.464, 7.403, 25.882], [-7.663, 8.44, 23.262], [-9.466, 7.403, 23.705], [-7.661, 8.44, 25.422], [-9.467, 9.48, 27.682], [-9.473, 9.485, 21.434], [-11.266, 10.52, 25.88], [-9.466, 11.56, 23.262], [-11.268, 10.518, 23.702], [-9.465, 11.559, 25.421], [-11.267, 12.598, 27.683], [-11.254, 12.598, 21.436], [-13.066, 13.64, 25.883], [-11.265, 14.681, 23.27], [-13.064, 13.637, 23.706], [-11.264, 14.68, 25.427], [-13.07, 15.72, 27.685], [-13.059, 15.712, 21.449], [-5.859, 7.402, 25.88], [-4.056, 8.438, 23.265], [-5.858, 7.401, 23.702], [-4.056, 8.438, 25.424], [-5.864, 9.48, 27.681], [-5.86, 9.477, 21.433], [-7.662, 10.522, 25.878], [-5.862, 11.561, 23.262], [-7.663, 10.52, 23.699], [-5.861, 11.561, 25.421], [-7.666, 12.6, 27.681], [-7.658, 12.605, 21.432], [-9.462, 13.641, 25.881], [-7.664, 14.686, 23.265], [-9.461, 13.64, 23.704], [-7.663, 14.685, 25.424], [-9.466, 15.722, 27.685], [-9.458, 15.735, 21.45], [-5.862, 13.643, 25.88], [-4.063, 14.682, 23.264], [-5.863, 13.643, 23.702], [-4.062, 14.682, 25.424], [-5.864, 15.723, 27.683], [-5.865, 15.735, 21.433], [-7.661, 16.766, 25.883], [-5.861, 17.805, 23.264], [-7.661, 16.768, 23.706], [-5.859, 17.805, 25.424], [-7.664, 18.846, 27.684], [-7.667, 18.86, 21.438], [0.021, -0.011, 17.792], [-0.809, 3.354, 17.824], [-3.304, 0.963, 17.816], [-5.812, -1.436, 17.825], [-8.297, -3.855, 17.82], [-1.667, 6.724, 17.819], [-4.147, 4.312, 17.839], [-6.649, 1.905, 17.826], [-9.146, -0.491, 17.823], [-2.49, 10.093, 17.796], [-4.987, 7.681, 17.827], [-7.477, 5.257, 17.814], [-9.984, 2.867, 17.794], [-1.368, 1.446, 16.046], [-2.21, 4.786, 16.065], [-4.706, 2.396, 16.062], [-7.204, -0.015, 16.053], [-9.68, -2.414, 16.053], [-3.058, 8.154, 16.05], [-5.526, 5.745, 16.064], [-8.023, 3.33, 16.046], [-10.534, 0.929, 16.046], [-3.887, -0.949, 16.045], [-6.363, -3.361, 16.054], [-8.839, 6.71, 16.042], [-0.548, 10.552, 16.029], [-1.933, -0.477, 14.286], [-2.764, 2.878, 14.294], [-5.264, 0.485, 14.288], [-7.748, -1.928, 14.286], [-10.235, -4.329, 14.288], [-3.593, 6.23, 14.297], [-6.084, 3.834, 14.293], [-8.589, 1.423, 14.287], [-0.271, 5.262, 14.292], [-4.427, 9.604, 14.288], [-6.903, 7.194, 14.293], [-9.406, 4.788, 14.286], [-1.107, 8.627, 14.287], [0.0, 0.0, 10.528], [-0.832, 3.361, 10.528], [-3.326, 0.96, 10.528], [-5.821, -1.44, 10.528], [-8.316, -3.841, 10.528], [-1.663, 6.722, 10.528], [-4.158, 4.321, 10.528], [-6.653, 1.92, 10.528], [-9.148, -0.48, 10.528], [-2.495, 10.083, 10.528], [-4.99, 7.682, 10.528], [-7.484, 5.281, 10.528], [-9.979, 2.881, 10.528], [-1.386, 1.44, 8.763], [-2.218, 4.801, 8.763], [-4.712, 2.401, 8.763], [-7.207, 0.0, 8.763], [-9.702, -2.401, 8.763], [-3.049, 8.162, 8.763], [-5.544, 5.762, 8.763], [-8.039, 3.361, 8.763], [-10.534, 0.96, 8.763], [-3.881, -0.96, 8.763], [-6.376, -3.361, 8.763], [-8.87, 6.722, 8.763], [-0.554, 10.563, 8.763], [-1.94, -0.48, 7.0], [-2.772, 2.881, 7.0], [-5.267, 0.48, 7.0], [-7.762, -1.92, 7.0], [-10.256, -4.321, 7.0], [-3.604, 6.242, 7.0], [-6.098, 3.841, 7.0], [-8.593, 1.44, 7.0], [-0.277, 5.281, 7.0], [-4.435, 9.603, 7.0], [-6.93, 7.202, 7.0], [-9.425, 4.801, 7.0], [-1.109, 8.642, 7.0]]}, "structure_after_dft": {"cell_A": [[0.0, 12.483, 0.0], [-10.811, -6.242, 0.0], [0.0, 0.0, 34.686]], "symbols": ["Zr", "Zr", "N", "N", "Cl", "Cl", "Zr", "Zr", "N", "N", "Cl", "Cl", "Zr", "Zr", "N", "N", "Cl", "Cl", "Zr", "Zr", "N", "N", "Cl", "Cl", "Zr", "Zr", "N", "N", "Cl", "Cl", "Zr", "Zr", "N", "N", "Cl", "Cl", "Zr", "Zr", "N", "N", "Cl", "Cl", "Zr", "Zr", "N", "N", "Cl", "Cl", "Zr", "Zr", "N", "N", "Cl", "Cl", "Zr", "Zr", "N", "N", "Cl", "Cl", "Zr", "Zr", "N", "N", "Cl", "Cl", "Zr", "Zr", "N", "N", "Cl", "Cl", "Te", "Te", "Te", "Te", "Te", "Te", "Te", "Te", "Te", "Te", "Te", "Te", "Te", "V", "V", "V", "V", "V", "V", "V", "V", "V", "V", "V", "V", "V", "Te", "Te", "Te", "Te", "Te", "Te", "Te", "Te", "Te", "Te", "Te", "Te", "Te", "Te", "Te", "Te", "Te", "Te", "Te", "Te", "Te", "Te", "Te", "Te", "Te", "Te", "V", "V", "V", "V", "V", "V", "V", "V", "V", "V", "V", "V", "V", "Te", "Te", "Te", "Te", "Te", "Te", "Te", "Te", "Te", "Te", "Te", "Te", "Te"], "positions_A": [[-14.874, 4.265, 25.823], [-13.072, 5.305, 23.207], [-14.874, 4.263, 23.654], [-13.072, 5.305, 25.371], [-14.875, 6.345, 27.627], [-14.881, 6.335, 21.401], [-11.269, 4.265, 25.824], [-9.468, 5.306, 23.204], [-11.269, 4.265, 23.655], [-9.468, 5.307, 25.37], [-11.27, 6.346, 27.627], [-11.281, 6.347, 21.403], [-13.073, 7.386, 25.825], [-11.272, 8.426, 23.205], [-13.075, 7.386, 23.657], [-11.272, 8.426, 25.37], [-13.071, 9.467, 27.629], [-13.084, 9.464, 21.4], [-14.873, 10.508, 25.827], [-13.071, 11.547, 23.207], [-14.873, 10.508, 23.659], [-13.07, 11.547, 25.372], [-14.873, 12.589, 27.628], [-14.866, 12.583, 21.398], [-9.468, 7.388, 25.823], [-7.666, 8.427, 23.201], [-9.47, 7.388, 23.654], [-7.666, 8.428, 25.368], [-9.467, 9.468, 27.626], [-9.474, 9.469, 21.389], [-11.269, 10.507, 25.824], [-9.468, 11.548, 23.2], [-11.27, 10.506, 23.654], [-9.468, 11.548, 25.367], [-11.267, 12.588, 27.627], [-11.258, 12.583, 21.399], [-13.07, 13.628, 25.824], [-11.267, 14.668, 23.203], [-13.068, 13.626, 23.656], [-11.267, 14.668, 25.37], [-13.07, 15.708, 27.627], [-13.065, 15.698, 21.402], [-5.864, 7.388, 25.824], [-4.061, 8.426, 23.204], [-5.863, 7.388, 23.654], [-4.061, 8.426, 25.37], [-5.865, 9.468, 27.626], [-5.863, 9.463, 21.389], [-7.666, 10.508, 25.821], [-5.865, 11.547, 23.2], [-7.666, 10.507, 23.65], [-5.865, 11.548, 25.368], [-7.666, 12.588, 27.626], [-7.661, 12.59, 21.389], [-9.466, 13.628, 25.822], [-7.666, 14.671, 23.201], [-9.465, 13.628, 23.652], [-7.666, 14.671, 25.368], [-9.467, 15.709, 27.627], [-9.462, 15.715, 21.394], [-5.866, 13.628, 25.823], [-4.064, 14.669, 23.207], [-5.866, 13.629, 23.653], [-4.064, 14.669, 25.372], [-5.866, 15.709, 27.628], [-5.861, 15.719, 21.399], [-7.666, 16.75, 25.824], [-5.863, 17.791, 23.207], [-7.665, 16.752, 23.655], [-5.864, 17.791, 25.372], [-7.667, 18.832, 27.627], [-7.669, 18.844, 21.402], [-0.01, 0.051, 17.695], [-0.903, 3.297, 17.86], [-3.403, 1.004, 17.843], [-5.855, -1.418, 17.695], [-8.264, -3.803, 17.662], [-1.65, 6.645, 17.844], [-4.15, 4.314, 17.888], [-6.653, 1.997, 17.879], [-9.12, -0.558, 17.694], [-2.592, 10.096, 17.729], [-4.919, 7.614, 17.873], [-7.434, 5.311, 17.829], [-10.008, 2.907, 17.467], [-1.625, 1.526, 15.995], [-2.335, 4.693, 16.004], [-4.671, 2.536, 16.003], [-7.124, 0.292, 15.999], [-9.985, -2.573, 15.978], [-3.015, 7.939, 16.021], [-5.388, 5.683, 16.0], [-7.753, 3.488, 16.013], [-10.64, 0.69, 16.009], [-3.959, -0.745, 15.982], [-6.072, -3.544, 15.988], [-8.709, 6.683, 15.989], [-0.836, 10.773, 16.012], [-2.023, -0.395, 14.15], [-2.818, 2.9, 14.131], [-5.312, 0.561, 14.171], [-7.747, -1.937, 14.556], [-10.287, -4.416, 14.242], [-3.553, 6.197, 14.168], [-6.041, 3.896, 14.132], [-8.648, 1.51, 14.313], [-0.311, 5.187, 14.168], [-4.336, 9.615, 14.261], [-6.849, 7.193, 14.215], [-9.439, 4.753, 14.352], [-1.098, 8.628, 14.337], [0.0, 0.0, 10.651], [-0.832, 3.361, 10.651], [-3.326, 0.96, 10.651], [-5.821, -1.44, 10.651], [-8.316, -3.841, 10.651], [-1.663, 6.722, 10.651], [-4.158, 4.321, 10.651], [-6.653, 1.92, 10.651], [-9.148, -0.48, 10.651], [-2.495, 10.083, 10.651], [-4.99, 7.682, 10.651], [-7.484, 5.281, 10.651], [-9.979, 2.881, 10.651], [-1.386, 1.44, 8.903], [-2.218, 4.801, 8.903], [-4.712, 2.401, 8.903], [-7.207, 0.0, 8.903], [-9.702, -2.401, 8.903], [-3.049, 8.162, 8.903], [-5.544, 5.762, 8.903], [-8.039, 3.361, 8.903], [-10.534, 0.96, 8.903], [-3.881, -0.96, 8.903], [-6.376, -3.361, 8.903], [-8.87, 6.722, 8.903], [-0.554, 10.563, 8.903], [-1.94, -0.48, 7.144], [-2.772, 2.881, 7.144], [-5.267, 0.48, 7.144], [-7.762, -1.92, 7.144], [-10.256, -4.321, 7.144], [-3.604, 6.242, 7.144], [-6.098, 3.841, 7.144], [-8.593, 1.44, 7.144], [-0.277, 5.281, 7.144], [-4.435, 9.603, 7.144], [-6.93, 7.202, 7.144], [-9.425, 4.801, 7.144], [-1.109, 8.642, 7.144]]}}], "notes_on_the_results": {"notes": ["in the second cell, the contact's top layer has distorted, by up to 0.36 Å, as in a charge density wave that fits this cell or by the sheet's pull, while the slab's bottom was held flat, so the barriers and the step in the vacuum level include any change that this makes in the contact", "in the slab's own method the sheet's conduction edge lies at +0.04 eV from the Fermi level, so with 0.1 eV of smearing electrons enter that band and hold the Fermi level there; the electron barrier uses HSE06's edge with its spin–orbit shift, which lies at +0.26 eV from that one"]}, "run_times": ["starting structure from the learned potential PET-MAD, 2 runs (12 to 150 atoms): 25 to 65 s each on 16 vCPUs (AMD EPYC, Intel Xeon).", "r²SCAN+rVV10 relaxation in our DFT code (12 atoms): 80 s on 16 vCPUs (Intel Xeon).", "r²SCAN+rVV10 single point in our DFT code (12 atoms): 39 s on 16 vCPUs (AMD EPYC).", "r²SCAN+rVV10 single points on the whole and its two parts in our DFT code (12 atoms): 33 s on 16 vCPUs (AMD EPYC).", "r²SCAN+rVV10 relaxation in our DFT code (150 atoms): 2,911 s on 60 vCPUs (AMD EPYC).", "r²SCAN+rVV10 single point in our DFT code (150 atoms): 441 s on 60 vCPUs (AMD EPYC).", "r²SCAN+rVV10 single points on the whole and its two parts in our DFT code (150 atoms): 255 s on 60 vCPUs (AMD EPYC)."]}